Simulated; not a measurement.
{"series": "added N (3/2 for each (1×1) cell), on bare fcc (110) faces of the class: metal", "what_changes": "the material, and with it the slab's cell and thickness", "about": "These values are gathered from the members' own records, and the series may have further members that aren't given here. A pair of members is compared in the methods that have both. The methods disagree on it if two put it in opposite orders, each by more than any stated margin, and it's otherwise too close to tell if one is within that margin. Signs are counted likewise. A percentage is null where the mean size is within the margin. Agreement between methods doesn't show that they're right.", "quantities": [{"quantity": "the mean energy of 1/2 N₂(g) → N(surface), in eV", "methods_and_checks": ["r²SCAN+rVV10, on the lowest structures that a search on learned potentials and DFT's relaxations found. A mean or a change counts from the starting surface. RPBE and rev-vdW-DF2 are single points on the r²SCAN+rVV10 structures and lattice, and of those only rev-vdW-DF2 has dispersion. The cell keeps the untreated lattice, so a modified layer can be strained. Energies have no zero-point, thermal or spin–orbit terms, and none is a barrier. Against measurements, r²SCAN+rVV10 overbound atoms on metals by a mean 12% of their bonds (28% for halogens), where RPBE erred by 5%, and its shifts of levels were off by 38%. Both missed our marks."], "members": [{"member": "bare Al(110), at 13.3 per nm²", "note": "Back bonds broken in the cell: 36. Added atoms that lie beneath a neighbour: 4. Atoms other than H, N, O, S and halogens that lie over 1.2 Å from the starting places that they best match: 9 Al (up to 2.8 Å; 3 lifted by over 1.5 Å, and at most 2.4). With so many moved, another matching of the atoms could give far fewer broken and new bonds. New bonds among the surface's own atoms: 3 Al–Al.", "r²SCAN+rVV10": -2.35, "RPBE": -1.63, "rev-vdW-DF2": -2.2}, {"member": "bare Cu(110), at 16.7 per nm²", "note": "Back bonds broken in the cell: 46. Added atoms that lie beneath a neighbour: 10. Atoms other than H, N, O, S and halogens that lie over 1.2 Å from the starting places that they best match: 6 Cu (up to 5.2 Å; 6 lifted by over 1.5 Å, and at most 4.8). New bonds among the surface's own atoms: 16 Cu–Cu. Its own record lists a doubt.", "r²SCAN+rVV10": 0.74, "RPBE": 1.33, "rev-vdW-DF2": 0.9}], "agreement": {"margin": 0.03, "all methods": {"on_each_member's_sign": {"agree": 2, "disagree": 0}, "on_each_pair's_order": {"agree": 1, "disagree": 0}}, "RPBE against r²SCAN+rVV10": {"on_each_member's_sign": {"agree": 2, "disagree": 0}, "on_each_pair's_order": {"agree": 1, "disagree": 0}, "mean_difference": 0.655, "mean_absolute_difference_as_percent_of_the_mean_size": 42.4, "mean_absolute_difference_in_changes_between_members_as_percent_of_their_mean_size": 4.2}, "rev-vdW-DF2 against r²SCAN+rVV10": {"on_each_member's_sign": {"agree": 2, "disagree": 0}, "on_each_pair's_order": {"agree": 1, "disagree": 0}, "mean_difference": 0.155, "mean_absolute_difference_as_percent_of_the_mean_size": 10.0, "mean_absolute_difference_in_changes_between_members_as_percent_of_their_mean_size": 0.3}}}, {"quantity": "the change of the work function, in eV", "methods_and_checks": ["r²SCAN+rVV10, on the lowest structures that a search on learned potentials and DFT's relaxations found. A mean or a change counts from the starting surface. RPBE and rev-vdW-DF2 are single points on the r²SCAN+rVV10 structures and lattice, and of those only rev-vdW-DF2 has dispersion. The cell keeps the untreated lattice, so a modified layer can be strained. Energies have no zero-point, thermal or spin–orbit terms, and none is a barrier. Against measurements, r²SCAN+rVV10 overbound atoms on metals by a mean 12% of their bonds (28% for halogens), where RPBE erred by 5%, and its shifts of levels were off by 38%. Both missed our marks. A rebuilt layer's shift of levels depends on the structure that its search ended in, which all the methods share. In 76 such layers a second search moved it by a mean 22% (0.24 eV) in r²SCAN+rVV10, and by up to 2 eV, with a change of sign. It moved 78 plain overlayers' shifts by a mean 4%, and seven of those by 0.05 to 0.5 eV."], "members": [{"member": "bare Al(110), at 13.3 per nm²", "r²SCAN+rVV10": -0.93, "RPBE": -0.91, "rev-vdW-DF2": -0.77}, {"member": "bare Cu(110), at 16.7 per nm²", "note": "Its own record lists a doubt.", "r²SCAN+rVV10": 0.72, "RPBE": 0.67, "rev-vdW-DF2": 0.68}], "agreement": {"margin": 0.03, "all methods": {"on_each_member's_sign": {"agree": 2, "disagree": 0}, "on_each_pair's_order": {"agree": 1, "disagree": 0}}, "RPBE against r²SCAN+rVV10": {"on_each_member's_sign": {"agree": 2, "disagree": 0}, "on_each_pair's_order": {"agree": 1, "disagree": 0}, "mean_difference": -0.015, "mean_absolute_difference_as_percent_of_the_mean_size": 4.2, "mean_absolute_difference_in_changes_between_members_as_percent_of_their_mean_size": 4.2}, "rev-vdW-DF2 against r²SCAN+rVV10": {"on_each_member's_sign": {"agree": 2, "disagree": 0}, "on_each_pair's_order": {"agree": 1, "disagree": 0}, "mean_difference": 0.06, "mean_absolute_difference_as_percent_of_the_mean_size": 12.1, "mean_absolute_difference_in_changes_between_members_as_percent_of_their_mean_size": 12.1}}}]}